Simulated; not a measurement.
{"formula": "Rb2AgNbSe4", "space_group": "Fddd", "property": "dielectric response", "method": {"name": "r²SCAN perturbation theory for the field, and r²SCAN+rVV10 finite displacements for the vibrations, at 0 K", "program": "dft", "known_error": "In our tests against measurements, in r²SCAN, electronic permittivities under 5, in transition metals' compounds, were typically 10% off (4 crystals), and static ones under 20 were 4% off (85, mostly measured at room temperature)."}, "notes": ["The indices and the reflectance, at normal incidence, hold well below the gap and above the vibrations, and the polarisability is by Clausius and Mossotti's relation. A single permittivity is a mean over directions, and the single index and the reflectance follow from the mean electronic permittivity. The principal indices are listed lowest first, and the birefringence is their spread.", "Tensors have x along a and y in the plane of a and b, and a Born tensor is that of the atom at its site's listed position, with a row for each direction of the field.", "The listed frequencies are harmonic, at Γ and transverse, with each degenerate set given once. Stability away from Γ wasn't calculated.", "The remaining notes are on the crystal's structure and ground state.", "r²SCAN+rVV10 puts Cu's and Ag's filled d levels too high, so such a compound's gap is typically 0.6 to 1.1 eV too narrow, and can close."], "caution": "Some of these results are doubtful; see the notes after them.", "values": {"static_permittivity": 7.07, "electronic_permittivity": 4.59, "ionic_permittivity": 2.48, "refractive_index": 2.14, "principal_refractive_indices": [2.017, 2.083, 2.313], "birefringence": 0.296, "reflectance_below_the_gap": 0.132, "electronic_polarisability_Å3_per_formula_unit": 32.8, "static_permittivity_tensor": [[7.97, 0, 0], [0, 7.21, 0], [0, 0, 6.02]], "electronic_permittivity_tensor": [[5.35, 0, 0], [0, 4.34, 0], [0, 0, 4.07]], "born_charges_e": [{"site": "Rb", "mean": 1.26, "tensor": [[1.16, 0, 0], [0.06, 1.35, 0], [0, 0, 1.26]]}, {"site": "Ag", "mean": 0.4, "tensor": [[0.33, 0, 0], [0, 0.43, 0], [0, 0, 0.44]]}, {"site": "Nb", "mean": 2.17, "tensor": [[3.31, 0, 0], [0, 1.85, 0], [0, 0, 1.35]]}, {"site": "Se", "mean": -1.27, "tensor": [[-1.49, 0.89, -0.74], [0.41, -1.25, 0.73], [-0.26, 0.6, -1.08]]}], "infrared_active_frequencies_cm-1": [43, 44, 50, 55, 67, 78, 79, 81, 106, 107, 120, 136, 140, 171, 310, 313, 316], "permittivity_that_each_adds": [0.08, 0.24, 0.04, 0.31, 0.16, 0.53, 0.2, 0.45, 0.0, 0.01, 0.09, 0.03, 0.02, 0.02, 0.18, 0.08, 0.05], "other_optical_frequencies_cm-1": [20, 22, 26, 39, 48, 62, 66, 68, 69, 73, 81, 84, 85, 103, 107, 108, 116, 124, 137, 140, 153, 153, 172, 244, 247, 311, 317, 322], "highest_polar_longitudinal_frequency_cm-1": 325}, "structure": {"origin_choice": 2, "cell": {"a": 6.072, "b": 13.82, "c": 24.089}, "sites": [["Rb", "16g", 0.125, 0.125, 0.4435], ["Ag", "8a", 0.125, 0.125, 0.125], ["Nb", "8b", 0.125, 0.125, 0.625], ["Se", "32h", 0.0959, 0.2712, 0.9338]], "relaxed_in": "r²SCAN+rVV10", "starting_structure": "a measured one from the Crystallography Open Database"}, "ground_state": {"method": "r²SCAN+rVV10", "program": "dft", "energy_above_hull_meV_per_atom": 0, "magnetic_order": "none"}, "notes_on_the_results": {"notes": ["Of the 2.48 that the ions add to the mean permittivity, 0.53 comes from the vibration at 78 cm⁻¹ (kinetic energy 64% Rb, 26% Se and 10% Nb), 0.45 from that at 81 cm⁻¹ (80% Rb and 13% Se) and 0.31 from that at 55 cm⁻¹ (52% Rb and 45% Se). The lowest vibration that adds 0.1 or more is at 44 cm⁻¹ (54% Rb, 23% Ag and 22% Se), and adds 0.24. The polar vibrations' mean frequency, weighted by what each adds and taken over inverse squares, is 71 cm⁻¹. That leaves out those under 44 cm⁻¹, which together add only 0.08.", "The lowest optical vibration's kinetic energy is 55% Rb and 45% Se, and the highest one's 56% Nb and 43% Se.", "The lowest vibration at Γ, at 20 cm⁻¹, is too near zero to tell whether the crystal would distort.", "The structure's symmetry forbids piezoelectricity."]}, "run_times": {"this_property": ["r²SCAN+rVV10 finite-difference Γ-point phonons with their ground state (16 atoms, 48 k-points): 91 s on 16 vCPUs (AMD EPYC).", "r²SCAN DFPT permittivity and Born charges with their ground state (16 atoms, 48 k-points, further k-points of its own for the field's response): 34 s on 16 vCPUs (Intel Xeon).", "Together these used 33 vCPU-minutes."]}}